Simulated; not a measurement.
{"formula": "Ba3Al2Sn2", "space_group": "Immm", "property": "Bader charges", "method": {"name": "r²SCAN, with Bader's analysis of the density", "program": "our DFT code", "known_error": "In our tests on over 100 crystals, our DFT code's and VASP's mean charges of an element differed by 0.01 e in the median, and by about 0.3 e at most, in perchlorates, where our DFT code's match a calculation with all the electrons."}, "notes": ["A Bader charge is not an oxidation state: in a salt it's usually smaller, and in an alloy it also counts how the atoms share the space.", "Our own script averages the atoms' charges, and gives any maximum of the density on a bond between two like atoms of a non-metal or metalloid to those atoms.", "Electrons between the atoms, as in an electride, count as an atom's unless the density has a maximum there.", "The values leave out spin–orbit coupling."], "structure": {"cell": {"a": 4.613, "b": 5.286, "c": 20.722}, "sites": [["Ba", "2a", 0, 0, 0], ["Ba", "4j", 0.5, 0, 0.182], ["Al", "4i", 0, 0, 0.4385], ["Sn", "4j", 0.5, 0, 0.3644]], "relaxed_in": "r²SCAN", "starting_structure": "a measured one from the Crystallography Open Database"}, "values": {"mean_charges_e": {"Ba": 1.2, "Al": 0.09, "Sn": -1.89}, "mean_basin_volumes_Å3": {"Ba": 32.5, "Al": 25.7, "Sn": 51.9}}, "ground_state": {"method": "r²SCAN", "program": "our DFT code", "energy_above_hull_meV_per_atom": 0, "magnetic_order": "none"}, "run_times": {"this_property": ["Our DFT code, r²SCAN single point with Bader charges (7 atoms, 392 k-points): 19 s on 4 vCPUs (Intel Xeon)."]}}